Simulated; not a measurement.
{"formula": "C13H13BrO3S", "space_group": "P-1", "property": "Bader charges", "method": {"name": "r²SCAN+rVV10, with Bader's analysis of the density", "program": "our DFT code", "known_error": "In our tests on over 100 crystals, our DFT code's and VASP's mean charges of an element differed by 0.01 e in the median, and by about 0.3 e at most, in perchlorates, where our DFT code's match a calculation with all the electrons."}, "notes": ["Sites are numbered by element in the order of the structure's list, and are given only where an element's atoms differ by 0.05 e or more.", "A Bader charge is not an oxidation state: in a salt it's usually smaller, and in an alloy it also counts how the atoms share the space.", "Our own script averages the atoms' charges, and gives any maximum of the density on a bond between two like atoms of a non-metal or metalloid to those atoms.", "The remaining notes are on the crystal's structure and ground state.", "In a crystal of molecules, the gap in r²SCAN+rVV10 was typically 35 to 45% narrower than by G₀W₀ in our tests."], "structure": {"cell": {"a": 7.313, "b": 9.872, "c": 9.888, "alpha": 98.41, "beta": 101.9, "gamma": 109.57}, "sites": [["C", "2i", 0.0591, 0.155, 0.1399], ["C", "2i", 0.0807, 0.6163, 0.8264], ["C", "2i", 0.086, 0.6228, 0.1846], ["C", "2i", 0.0968, 0.4738, 0.8126], ["C", "2i", 0.1147, 0.4073, 0.1619], ["C", "2i", 0.1132, 0.2511, 0.5394], ["C", "2i", 0.1356, 0.8695, 0.8471], ["C", "2i", 0.1586, 0.7829, 0.1927], ["C", "2i", 0.1889, 0.2964, 0.1438], ["C", "2i", 0.2108, 0.7586, 0.8307], ["C", "2i", 0.2953, 0.3896, 0.6211], ["C", "2i", 0.3033, 0.521, 0.5561], ["C", "2i", 0.3115, 0.8768, 0.3303], ["H", "2i", 0.0267, 0.7298, 0.4655], ["H", "2i", 0.0292, 0.8166, 0.178], ["H", "2i", 0.1101, 0.0642, 0.1279], ["H", "2i", 0.1078, 0.1575, 0.5873], ["H", "2i", 0.1206, 0.2219, 0.4302], ["H", "2i", 0.1748, 0.5519, 0.563], ["H", "2i", 0.2286, 0.8096, 0.1069], ["H", "2i", 0.2958, 0.4923, 0.4436], ["H", "2i", 0.3396, 0.3189, 0.1322], ["H", "2i", 0.3626, 0.7808, 0.8217], ["H", "2i", 0.4331, 0.3675, 0.6253], ["H", "2i", 0.4415, 0.6175, 0.6085], ["H", "2i", 0.4515, 0.0775, 0.4369], ["O", "2i", 0.2167, 0.5536, 0.1691], ["O", "2i", 0.348, 0.0179, 0.3431], ["O", "2i", 0.392, 0.8248, 0.4195], ["S", "2i", 0.3115, 0.4336, 0.8122], ["Br", "2i", 0.3009, 0.0668, 0.8515]], "relaxed_in": "r²SCAN+rVV10", "starting_structure": "a measured one from the Crystallography Open Database"}, "values": {"mean_charges_e": {"C": 0.18, "H": 0.1, "O": -1.21, "S": 0.08, "Br": -0.1}, "charges_of_unlike_sites_e": {"C1": 0.01, "C2": 0.0, "C3": 0.46, "C4": -0.1, "C5": 0.43, "C6": -0.02, "C7": -0.12, "C8": 0.01, "C9": 0.01, "C10": 0.02, "C11": -0.03, "C12": -0.01, "C13": 1.69, "H1": 0.01, "H2": 0.1, "H3": 0.08, "H4": 0.02, "H5": 0.03, "H6": 0.01, "H7": 0.1, "H8": 0.02, "H9": 0.11, "H10": 0.09, "H11": 0.06, "H12": 0.01, "H13": 0.66, "O1": -1.15, "O2": -1.24, "O3": -1.25}, "mean_basin_volumes_Å3": {"C": 9.2, "H": 6.2, "O": 17.0, "S": 25.4, "Br": 37.1}}, "ground_state": {"method": "r²SCAN+rVV10", "program": "our DFT code", "energy_above_hull_meV_per_atom": 183, "magnetic_order": "none"}, "notes_on_the_results": {"notes": ["The basins leave out 2% of the cell, where the density is under 0.001 electrons per bohr³."]}, "run_times": {"this_property": ["Our DFT code, r²SCAN+rVV10 single point with Bader charges (62 atoms, 72 k-points): 44 s on 16 vCPUs (AMD EPYC)."]}}